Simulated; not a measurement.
{"formula": "Ca2Rh3GaGe4", "space_group": "P-4m2", "property": "plasma frequency and Fermi velocity", "method": {"name": "r²SCAN", "program": "The DFT code and BoltzTraP2 26.3.1", "known_error": "In our tests on 28 metals, its plasma frequencies missed the measured ones by 13% in the median and were mostly too high, most of all in the magnets Fe and FeSn, at 1.7 and 2.6 times the measured."}, "notes": ["BoltzTraP2 interpolated the bands from 276 irreducible k-points. The sums over the Fermi surface are at 300 K, without spin–orbit coupling. The plasma frequency is Drude's, unscreened. All electrons are taken to have one mean free path λ, which isn't calculated. Correlations that make electrons heavier are left out."], "structure": {"cell": {"a": 4.156, "c": 10.532}, "sites": [["Ca", "2g", 0, 0.5, 0.2539], ["Rh", "1a", 0, 0, 0], ["Rh", "2g", 0, 0.5, 0.6248], ["Ga", "1b", 0.5, 0.5, 0], ["Ge", "1c", 0.5, 0.5, 0.5], ["Ge", "1d", 0, 0, 0.5], ["Ge", "2g", 0, 0.5, 0.858]], "relaxed_in": "r²SCAN", "starting_structure": "a calculated one from the Alexandria database"}, "values": {"plasma_frequency_eV": 4.59, "rms_fermi_velocity_1e5_m_per_s": 5.29, "resistivity_times_mean_free_path_1e-16_ohm_m2": 12.9, "lowest_plasma_frequency_eV": 2.72, "highest_plasma_frequency_eV": 5.28, "resistivity_times_mean_free_path_along_best_axis_1e-16_ohm_m2": 9.84, "resistivity_times_mean_free_path_along_worst_axis_1e-16_ohm_m2": 34.0}, "ground_state": {"method": "r²SCAN", "program": "dft", "energy_above_hull_meV_per_atom": 115, "magnetic_order": "none"}, "notes_on_the_results": {"notes": ["The plasma frequency is 5.28 eV in the ab plane and 2.72 along c, with a root mean square of 4.59. On their own k-mesh, these sums have 0.52 states per eV and atom at the Fermi level.", "The resistivity times λ is 9.84 × 10⁻¹⁶ Ω m² in the ab plane and 34.0 along c, with a harmonic mean of 12.9."]}, "run_times": {"this_property": ["r²SCAN single point with band energies (10 atoms, 256 k-points, bands at 50 k-points): 46 s on 4 vCPUs (Intel Xeon).", "r²SCAN single point with band energies, 4 runs (10 atoms, 256 k-points): from 8 s (bands at 126 k-points) to 23 s (bands at 320 k-points) on 16 vCPUs (AMD EPYC), summing to 65 s.", "BoltzTraP2, band interpolation and Boltzmann transport, 3 runs (10 atoms): from 5 s (7 bands, 50 irreducible k-points) to 6 s (8 bands, 126 irreducible k-points) on 4 vCPUs, summing to 16 s.", "Together these used 21 vCPU-minutes."]}}